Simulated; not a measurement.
{"formula": "Sr2TiO3F2", "space_group": "P4/nmm", "property": "point defect", "of": {"defect": "S on F's site", "site": ["F", "2c", 0.25, 0.25, 0.5566]}, "method": {"name": "HSE06 supercell at one k-point, with the atoms held where r²SCAN left them after a search in PBEsol, and corrected for its size", "program": "VASP 6.6.1, with our DFT code for the band gap and the permittivities, and pydefect 0.10.1 for the correction"}, "notes": ["Charges from +1 to −1 were calculated, in a supercell of 128 atoms whose images lie 10.7 Å apart. There, at one mean-value k-point, away from Γ, VASP relaxed eleven defect structures with PBEsol, and then, with r²SCAN, the best at each charge that the defect held. A relaxation stops, often at its first step in the second functional, once it is predicted to gain under 4 meV more in the first or 8 meV in the second, and that gain is counted. One that runs out of steps may have up to 50 meV left. The size correction (after Kumagai and Oba) uses a static permittivity of 10 to 22 by axis. Of two sites it is on the one that is lowest at a charge of −1, by 3.20 eV in PBEsol. Its other charges were started only there, and on another site its levels may differ.", "Only the nearest neighbours are listed, so longer bonds may be left out.", "In such a compound of Ti, HSE06's gap may be too wide as well as too narrow, and the levels' depths err with it.", "The remaining notes are on the crystal's structure and ground state.", "The gap in r²SCAN is typically 20 to 30% too narrow, by our tests."], "caution": "Some of these results are doubtful; see the notes after them.", "values": {"host_band_gap_eV": 3.96, "stable_charges": null, "transition_levels": [{"charges": "+1/-1", "above_valence_band_eV": null, "below_conduction_band_eV": null}]}, "structure": {"origin_choice": 2, "cell": {"a": 3.778, "c": 15.694}, "sites": [["Sr", "2c", 0.25, 0.25, 0.0967], ["Sr", "2c", 0.25, 0.25, 0.3966], ["Ti", "2c", 0.25, 0.25, 0.7372], ["O", "2c", 0.25, 0.25, 0.8484], ["O", "4f", 0.75, 0.25, 0.2948], ["F", "2a", 0.75, 0.25, 0], ["F", "2c", 0.25, 0.25, 0.5566]], "relaxed_in": "r²SCAN", "starting_structure": "a calculated one from the Materials Cloud three-dimensional crystals database, as copied in the data set Massive Atomic Diversity"}, "ground_state": {"method": "r²SCAN", "program": "our DFT code", "energy_above_hull_meV_per_atom": 75, "magnetic_order": "none"}, "notes_on_the_results": {"notes": ["VASP then ran HSE06 on three of the defect's structures and on the perfect cell, with the atoms held. Those are the states that were stable in r²SCAN or might become so, and the hybrid hasn't tested any other charge. The valence-band top is the perfect cell's highest level, moved by r²SCAN's step from its k-point to the true top, and the gap of 4.0 eV is HSE06's by our DFT code.", "The study in r²SCAN has these doubts. At a charge of +1, but for the move of the valence-band top to HSE06's, holes are bound hardly more deeply than in the perfect crystal, if at all, and may lie on the host. So that charge isn't counted. Whether a charge more positive than −1 is stable isn't known, since that turns on an energy that this method can't give. The hybrid ran only on its structures, so a level beside a charge of +1 isn't settled here either.", "As the Fermi level rises through the gap, the defect's charge seems to go from +1 to −1. (+1/−1) isn't settled, and came out 1.05 eV above the valence-band top and 2.91 eV below the conduction-band bottom. It takes more than one electron at once (negative U), and there the charge 0 lies 0.58 eV higher.", "Counting from the valence-band top, the study from r²SCAN's energies, in the same gap, has (+1/−1) at 0.89 eV. Not all of that study's levels are settled.", "At a charge of −1, it has 5 Sr at 2.69 to 2.85 Å, 1 Ti at 2.83 Å and 4 O at 3.12 Å, where F had 5 Sr at 2.51 to 2.77 Å, 1 Ti at 2.83 Å and 4 O at 3.00 Å. At a charge of +1, it has 4 O at 1.70 to 3.17 Å, 1 Ti at 2.70 Å and 2 Sr at 2.83 Å, where F had 5 Sr at 2.51 to 2.77 Å, 1 Ti at 2.83 Å and 4 O at 3.00 Å (of which 3 Sr are now 2.82 to 3.00 Å away), and one O atom has moved 1.1 Å towards the defect's site."], "on_the_method": {"known_error": "Only two deep acceptors' levels were checked, which were 0.06 and 0.13 eV deeper than measured."}}, "run_times": {"this_property": ["Our DFT code, r²SCAN single point (16 atoms, 36 k-points): 7 s on 4 vCPUs (AMD EPYC).", "Our DFT code, HSE06 single point with band energies (16 atoms, 36 k-points, bands at 2 k-points): 45 s on 16 vCPUs (AMD EPYC).", "Our DFT code, r²SCAN single point with band energies (16 atoms, 98 k-points, bands at 4 k-points): 12 s on 4 vCPUs (AMD EPYC).", "Our DFT code, r²SCAN DFPT Γ-point phonons, permittivity and Born charges with their ground state (16 atoms, 36 k-points, further k-points of its own for the field's response): 26 s on 16 vCPUs (AMD EPYC).", "pydefect, finite-size charge corrections, 21 runs: 2 to 9 s each on 4 vCPUs, summing to 76 s.", "Its runs, timed or not, include those on the perfect crystal, and the semilocal search for the defect's structures."]}}